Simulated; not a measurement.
{"formula": "La2Pd4CuZn3", "space_group": "P-4m2", "property": "orbital make-up of the electronic states", "method": {"name": "r²SCAN, with Löwdin's projections of the states", "program": "our DFT code", "known_error": "In our tests on 61 crystals, our DFT code and VASP agreed within 0.05 eV on a centre and 1 point on a share nine times in ten, but another choice of orbitals often changes a share by 10 to 60% of itself, and typically moves a centre by 0.1 eV, or by 0.3 for an early metal's d and 0.7 for a metal's p."}, "notes": ["Our DFT code projects the states on free atoms' orbitals, made orthogonal by Löwdin's method, and our own script averages over energy, so counts and shares are approximate.", "A shell's centre is the mean energy of the middle 80% of its filled states, over all its element's atoms, and its marks are the means around their 10% and 90% points. Its count includes its share of the bonds, so a formally empty shell has one too.", "In our tests against measurement (in arXiv:1505.05245 and arXiv:2007.11150), r²SCAN put the d states of Zn and Cd 1.6 to 3.2 eV too high.", "Energies are from the Fermi level, and states are counted down to −12 eV, or −17 for La 5d and Zn 3d. A shell may have gaps between its marks, so its centre is a mean and needn't be a level. Weight in a distant band can pull a mark far out, and the centre too.", "Densities of states are of both spins, and are converged to about 5%, except beside narrow peaks and in dips. Those at the Fermi level are averaged over about 0.1 eV, so beside a steep edge they take in its tail.", "The d shell of La is wide enough to take in part of the neighbours' states, so its weight in the filled states and at the Fermi level can be too high.", "The f shell of La is empty in the free atom, so its count is mixed in from other states, and its weight in the filled states and at the Fermi level depends much on the projection."], "caution": "Some of these results are doubtful; see the notes after them.", "structure": {"cell": {"a": 4.22, "c": 10.661}, "sites": [["La", "2g", 0, 0.5, 0.2536], ["Pd", "1a", 0, 0, 0], ["Pd", "1b", 0.5, 0.5, 0], ["Pd", "2g", 0, 0.5, 0.6354], ["Cu", "1c", 0.5, 0.5, 0.5], ["Zn", "1d", 0, 0, 0.5], ["Zn", "2g", 0, 0.5, 0.8704]], "relaxed_in": "r²SCAN", "starting_structure": "a calculated one from the Alexandria database"}, "values": {"filled_shells": {"La 5d": {"electrons_per_atom": 2.2, "centre_eV": -2.54, "lower_mark_eV": -5.6, "upper_mark_eV": -0.2}, "La 4f": {"electrons_per_atom": 0.2, "centre_eV": -2.06, "lower_mark_eV": -4.6, "upper_mark_eV": -0.2}, "Pd 4d": {"electrons_per_atom": 9.4, "centre_eV": -3.23, "lower_mark_eV": -4.7, "upper_mark_eV": -2.0}, "Cu 3d": {"electrons_per_atom": 9.8, "centre_eV": -2.65, "lower_mark_eV": -3.9, "upper_mark_eV": -1.7}, "Zn 3d": {"electrons_per_atom": 10.0, "centre_eV": -7.35, "lower_mark_eV": -7.4, "upper_mark_eV": -7.0}}, "states_at_the_fermi_level_per_eV_per_atom": 0.45, "mean_states_per_eV_per_atom_in_ranges_from_the_fermi_level": {"−1.5 to 0 eV": 0.4, "−0.3 to 0 eV": 0.46, "0 to 0.3 eV": 0.46, "0 to 1.5 eV": 0.68}, "shares_at_the_fermi_level_percent": {"La 5d": 40, "Pd 4d": 14, "La 4f": 4, "Cu 3d": 2, "Zn 3d": 1, "the rest": 40}, "states_at_the_fermi_level_per_eV_per_atom_of_its_element": {"La 5d": 0.91, "La 4f": 0.087, "Pd 4d": 0.15, "Cu 3d": 0.089, "Zn 3d": 0.009}}, "ground_state": {"method": "r²SCAN", "program": "our DFT code", "energy_above_hull_meV_per_atom": 45, "magnetic_order": "none"}, "notes_on_the_results": {"notes": ["Within 1.5 eV of the Fermi level the density of states, per eV and atom and averaged over about 0.1 eV, is highest (0.93) at +0.90 eV. Within 1.5 eV of the Fermi level it is lowest (0.31) at −0.80 eV.", "The rest of the states lies in shells that aren't named, such as most elements' outer s, or in no orbital, as between the atoms. At the Fermi level it is so large that the named shells are a poor description. Most metals' empty p shells aren't projected on, so their neighbours' counts and shares take in part of that weight."]}, "run_times": {"this_property": ["Our DFT code, r²SCAN single point with density of states (10 atoms, 324 k-points, 1,792-point k-mesh for the density of states): 37 s on 16 vCPUs (AMD EPYC)."]}}